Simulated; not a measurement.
{"formula": "Y2S3", "space_group": "Pnma", "property": "refractive index and optical absorption", "method": {"name": "r²SCAN by independent particles, moved to HSE06's gap, without excitons, local fields, phonons or spin–orbit coupling", "program": "dft", "known_error": "In our tests on 54 crystals with direct gaps over 1.2 eV, it missed the refractive index measured below the gap by 3% on average, while Abbe numbers were about a quarter too high, and absorption near the edge was often only half the measured."}, "notes": ["The onsets share the error of HSE06's gap. In our tests on 150 semiconductors to which it gave 1 to 4 eV, HSE06 missed the measured gap by 0.3 eV on average, and was up to about 1 eV too narrow in ionic ones.", "The remaining notes are on the crystal's structure and ground state.", "A real form can lie above another if it is made at high pressure or temperature. DFT can also misrank two forms, as r²SCAN puts rutile above anatase, and hcp Co above bcc."], "caution": "Some of these results are doubtful; see the notes after them.", "structure": {"cell": {"a": 10.638, "b": 3.872, "c": 10.512}, "sites": [["Y", "4c", 0.0099, 0.25, 0.1869], ["Y", "4c", 0.1916, 0.25, 0.5046], ["S", "4c", 0.1188, 0.25, 0.9445], ["S", "4c", 0.273, 0.25, 0.1949], ["S", "4c", 0.4535, 0.25, 0.8729]], "relaxed_in": "r²SCAN", "starting_structure": "a calculated one from the Materials Project"}, "values": {"refractive_index_at_long_wavelengths": 2.63, "electronic_permittivity": 6.92, "refractive_index_at_589_nm": 2.91, "refractive_index_at_589_nm_by_polarisation": {"along a": 2.89, "along b": 2.85, "along c": 2.98}, "birefringence_at_long_wavelengths": 0.064, "birefringence_at_589_nm": 0.132, "abbe_number": null, "onset_of_direct_absorption_at_1_per_μm_eV": 2.14, "onset_above_band_gap_eV": 0.69, "onset_of_direct_absorption_at_10_per_μm_eV": 2.9, "direct_absorption_at_589_nm_per_μm": 0.85, "efficiency_of_an_ideal_solar_cell_0.5_μm_thick_by_direct_absorption_percent": 13.7}, "measured": ["Measured on Y2S3 (P21/m): refractive index 2.61 (at 589 nm, only one index listed).", "Measured on Y2S3 (P21/m): refractive index 2.61 (at 589 nm)."], "ground_state": {"method": "r²SCAN", "program": "dft", "energy_above_hull_meV_per_atom": 17, "magnetic_order": "none"}, "notes_on_the_results": {"notes": ["Every transition is moved up by 0.46 eV, which makes the least direct gap 1.45 eV, as in HSE06. That is also its band gap.", "The transition across r²SCAN's least direct gap, at Γ, is forbidden or nearly so: its Kane energy 2|p|²/m is under 0.01 eV. The first transition at that point whose mean Kane energy is 1 eV or more lies 1.13 eV higher.", "Direct absorption that is under 1 per μm, but can still matter in a thick piece, begins at the least direct gap of 1.45 eV.", "Some polarisation reaches 1 per μm at 2.10 eV, and at 2.20 eV all of them do, a spread of 0.10 eV. By axis, it is first reached at 2.11 eV along a, 2.20 eV along b and 2.10 eV along c.", "Up to 8 eV, the mean ε₂, smoothed, has a peak of 11 at 6.0 eV.", "Light of 589 nm lies above the direct gap, so the index there is the real part of a complex one, which we haven't tested and which can change fast with the wavelength. The mean index rises by 0.2178 from 656 to 486 nm, for an Abbe number of 8.8, which doesn't count, since the crystal absorbs at or near those wavelengths.", "Sunlight (AM1.5G) offers 30.9 mA/cm² above the band gap of 1.45 eV, of which a film 500 nm thick on a mirror, with no reflection at its front, absorbs 13.2. With only the radiative loss of a perfect absorber with that gap, a film's efficiency would be 13.7%.", "The remaining notes are on the crystal's structure and ground state.", "The crystal lies 17 meV per atom above another structure of this formula, one built by analogy with a form of Tm₂S₃, in space group Ia-3.", "At its size, the gap in r²SCAN is typically 20 to 40% too narrow, by our tests, and can be under half the real one."]}, "run_times": {"this_property": ["HSE06 single point (20 atoms, 32 k-points): 22 s on 32 vCPUs (AMD EPYC).", "r²SCAN single point with independent-particle optics, 2 runs (20 atoms, 84 k-points): 23 s (1 k-point for the optics, 69 empty bands) and 9.3 min (122 empty bands) on 4 vCPUs (AMD EPYC).", "Together these used 50 vCPU-minutes."]}}